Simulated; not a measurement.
{"formula": "MgRuP", "space_group": "P-62m", "property": "relaxed structure and formation energy", "method": {"name": "r²SCAN", "program": "dft", "known_error": "On compounds other than oxides and halides in our tests, it missed measured formation enthalpies by 0.06 eV per atom and volumes by 1.6% on average. Its competing phases and elements may have used any of our builds. Put on one zero, their energies agreed within 0.13 meV per atom in nine of ten, but about one magnetic run in fifty ended in another state."}, "notes": ["A learned potential took the relaxation's first steps, and DFT finished it. No distortion of lower symmetry was looked for, except any that an order of spins or orbitals brings, so the crystal may be unstable against one.", "The hull is built from a list of measured and predicted phases of these elements, in the same method. Most of those were relaxed by a learned potential and then loosely by DFT, which in a few left the potential's cell as it was.", "In our tests the cohesive energies of 22 transition metals missed by 0.4 eV per atom on average, and a compound carries its elements' errors in proportion.", "The states at the Fermi level are averaged over about 0.1 eV.", "A label such as P1 counts that element's sites, in the structure's order.", "The formation energy is relative to hcp Mg, hcp Ru and black P (measured enthalpies usually start from red P or else from white P, which lies higher)."], "structure": {"cell": {"a": 6.53, "c": 3.447}, "sites": [["Mg", "3f", 0.4015, 0, 0], ["Ru", "3g", 0.7489, 0, 0.5], ["P", "1a", 0, 0, 0], ["P", "2d", "1/3", "2/3", 0.5]], "relaxed_in": "r²SCAN", "before_relaxation": {"source": "a calculated one from the Alexandria database", "space_group": "P-62m", "cell": {"a": 6.554, "c": 3.486}, "sites": [["Mg", "3f", 0.4028, 0, 0], ["Ru", "3g", 0.7481, 0, 0.5], ["P", "1a", 0, 0, 0], ["P", "2d", "1/3", "2/3", 0.5]]}}, "values": {"formation_energy_eV_per_atom": -0.651, "energy_above_hull_meV_per_atom": 43, "cohesive_energy_eV_per_atom": 4.45, "band_gap_eV": 0.0, "states_at_fermi_level_per_eV_per_atom": 0.28, "unenhanced_sommerfeld_coefficient_mJ_per_K2_per_mol_of_atoms": 0.65, "density_g_per_cm3": 6.12, "volume_Å3_per_atom": 14.14, "magnetic_order": "none", "dimensions_of_bonding": 3, "is_polar": false, "nearest_neighbours_Å": {"Ru–P": 2.38, "Mg–P": 2.62}, "neighbours": {"Mg": "5 P (1 at 2.62 and 4 at 2.63 Å) and 6 Ru (2 at 2.85 and 4 at 2.87 Å)", "Ru": "4 P (2 at 2.38 and 2 at 2.49 Å), 2 Ru at 2.84 Å and 6 Mg (2 at 2.85 and 4 at 2.87 Å) [RuP₄ tetrahedron, angles 93 to 117°]", "P1": "6 Ru at 2.38 Å and 3 Mg at 2.62 Å [PRu₆Mg₃ tricapped trigonal prism]", "P2": "3 Ru at 2.49 Å and 6 Mg at 2.63 Å"}, "shortest_distances_of_other_pairs_Å": {"Mg–Mg": 3.45}, "lowest_mixture_of_other_formulas": [{"formula": "Mg3Ru5P4", "space_group": "Pm", "share_of_atoms": 0.571, "formation_energy_eV_per_atom": -0.641, "structure_is_by_analogy": true}, {"formula": "Mg3P2", "space_group": "Ia-3", "share_of_atoms": 0.238, "formation_energy_eV_per_atom": -0.824, "structure_is_from": "the Materials Project"}, {"formula": "MgRu2P", "space_group": "Cmcm", "share_of_atoms": 0.191, "formation_energy_eV_per_atom": -0.506, "structure_is_from": "Alexandria"}], "energy_above_that_mixture_meV_per_atom": 8}, "notes_on_the_results": {"notes": ["Through its 5 P, Mg shares edges with 6 Mg and 6 Ru, and corners with 10 Mg (Mg–P–Mg 120 to 136°) and 6 Ru. Through its 4 P, Ru shares edges with 6 Mg and 2 Ru, and corners with 6 Mg and 10 Ru (Ru–P–Ru 93 to 140°).", "The crystal lies 43 meV per atom above another structure of this formula, one from OQMD in space group Pnma. That structure has a formation energy of −0.694 eV per atom and 14.6 Å³ per atom, and is listed with 12 atoms in its primitive cell. On its own mesh of k-points, that structure's gap is zero in r²SCAN.", "No lower state came from starting with parallel or opposed spins."]}, "run_times": {"relaxation_and_ground_state": ["The learned potential PET-MAD, first guess at the structure, which DFT may not use (9 atoms): 9 s on 4 vCPUs (AMD EPYC).", "r²SCAN single point, 8 runs: from 5 s (9 atoms, 360 k-points, light settings) to 23 s (18 atoms, 180 k-points, spin-polarised, light settings) on 4 vCPUs, summing to 1.8 min.", "r²SCAN single point, 3 runs (18 atoms, 180 k-points, spin-polarised, light settings): 8 to 19 s each on 16 vCPUs, summing to 44 s.", "r²SCAN relaxation (9 atoms, 396 k-points, 6 steps): 14 s on 4 vCPUs (AMD EPYC).", "r²SCAN single point with band energies (9 atoms, 432 k-points, bands at 158 k-points): 19 s on 4 vCPUs (Intel Xeon).", "Together these used 22 vCPU-minutes."]}}